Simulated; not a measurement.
{"formula": "La5GeSe4", "space_group": "I4/m", "property": "electric field gradients and quadrupole couplings", "method": {"name": "r²SCAN+rVV10", "program": "dft", "known_error": "In our tests on 74 crystals, 83 quadrupole couplings of various elements lay typically 10% from the measured ones, and within 25% four times in five, though small ones can be far off."}, "notes": ["The gradients are for atoms at rest. Vzz is the tensor's principal value of largest size. A coupling is the size of eQVzz/h, for the isotope's tabulated quadrupole moment Q (Stone, IAEA, INDC(NDS)-0833, 2021). A site's number counts its element's sites in the structure's order."], "caution": "Some of these results are doubtful; see the notes after them.", "values": {"sites": {"La1": {"Vzz_1e21_V_per_m2": -10.6, "asymmetry": 0.0, "Vzz_axis": "along c (towards a neighbouring Ge)", "isotope": "139La", "quadrupole_coupling_size_MHz": 52.7, "highest_NQR_line_MHz": 11.3}, "La2": {"Vzz_1e21_V_per_m2": -5.04, "asymmetry": 0.02, "Vzz_axis": "at right angles to c (along its bonds to Ge and Se)", "isotope": "139La", "quadrupole_coupling_size_MHz": 25.1, "highest_NQR_line_MHz": 5.38}, "Ge": {"Vzz_1e21_V_per_m2": 2.78, "asymmetry": 0.0, "isotope": "73Ge", "quadrupole_coupling_size_MHz": 13.2, "highest_NQR_line_MHz": 2.2}, "Se": {"Vzz_1e21_V_per_m2": 1.31, "asymmetry": 0.52}}}, "structure": {"cell": {"a": 9.687, "c": 6.114}, "sites": [["La", "2a", 0, 0, 0], ["La", "8h", 0.2052, 0.4013, 0], ["Ge", "2b", 0, 0, 0.5], ["Se", "8h", 0.0994, 0.6987, 0]], "relaxed_in": "r²SCAN+rVV10", "starting_structure": "a calculated one from the Alexandria database"}, "ground_state": {"method": "r²SCAN+rVV10", "program": "dft", "energy_above_hull_meV_per_atom": 1, "magnetic_order": "none"}, "notes_on_the_results": {"notes": ["At Ge and Se, a coarser mesh of k-points may change the gradient by up to a quarter, or by 0.04 × 10²¹ V/m² where it is small."]}, "run_times": {"this_property": ["r²SCAN+rVV10 single point with electric field gradients, 2 runs (10 atoms): 17 s (768 k-points) and 29 s (1,296 k-points) on 16 vCPUs (AMD EPYC)."]}}